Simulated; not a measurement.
{"material": "CaPd", "space_group": "Pm-3m (221)", "method": "Plane-wave PAW DFT in our DFT code, on a perfect, fully ordered crystal, which may really be disordered, or stable only at another pressure or temperature. The main method, r²SCAN, relaxed it at 0 K within its space group, and searched its primitive cell for a lower electronic or magnetic state. Its Fermi surface is in r²SCAN, PBEsol, LAK (the meta-GGA of Lebeda, Aschebrock and Kümmel), HSE06 and r²SCAN with spin–orbit coupling, all from that structure and any moments, with no further search. Spin–orbit coupling is left out unless it's named. The interpolated bands were cut into sheets at a row of energies, for a thermal mean at 295 K, and Chambers's formula was summed over the electrons' semiclassical orbits on them, without magnetic breakdown. Except in any section on phonons, the scattering isn't calculated. Every state is assumed to have either the same mean free path λ or the same relaxation time, whose size then cancels from the weak-field Hall coefficient.", "definitions": "The Hall tensor R is that of E = (R B) × J, and is negative for electrons. Its mean is a third of its trace. The Hall density is 1/|eR|, from that mean, and counts the carriers only for a single round pocket. ρλ is the resistivity times an equal path, and its mean is that of the mean conductivity. The Hall mobility is the size of the mean R over the mean resistivity, so in an anisotropic metal it mixes directions. It's left out where the anisotropy is extreme, or puts it above the mobility for every choice of axes. The ballistic conductance is per area of the named plane. x lies along a, y in the plane of a and b, and z at right angles to both.", "tests": "Our tests, as shares of a Hall tensor's largest component (or of 0.5e-10 m³/C, if that is more), for assumed scattering: in the main method, finer meshes and sheets moved about 4,000 metals' tensors at 0 K by a median 0.3%, about one in 100 by over 10%, and the worst by 56%. Our own sum over the triangles stands in for the orbits where the usual sheets failed, where ρλ differs over tenfold between directions, or where the tensors at 0 and 295 K lie very far apart. In PBEsol, VASP with BoltzTraP2 repeated 131 cells of up to 8 atoms within a median 2.5% for equal paths and 5% for equal times, though a tenth were over about 20% off, and the worst 73%. The finer settings moved the mean transverse magnetoresistance at 100 T nm by a median 0.3% of itself and up to 20%, where it's over 0.001%. HSE06's k-mesh is twice as coarse as the others', and neither it nor the phonons' meshes were tested.", "lab_check": "Our Hall coefficients missed their lab check, which was fixed beforehand for equal paths. In 15 nonmagnetic compounds at room temperature, two of them silicides and none an aluminide, the main method's differed from the measured ones by a median 59%, with one sign wrong, and 5 of 14 elements' signs were wrong too. For equal times the compounds' differed by 57%, with no sign wrong. With the phonons' own scattering they differed by 39%, with no sign wrong, in the 14 that gave a value. Most of the measurements are of films or were read off figures, and three doubtful ones were left out. Other studies of three of our worst misses, which we looked for only afterwards, differ from those used by up to tenfold and lie nearer to ours, so these figures may overstate our errors up to twofold.", "series": ["The Ca–Pd system: Hall coefficients", "Crystals in Pm-3m with 1 Pd and 1 X in the primitive cell: Hall coefficients", "Crystals in Pm-3m with 1 Ca and 1 X in the primitive cell: Hall coefficients"], "doubts": ["Some of these results are doubtful; see the notes after them."], "with_the_phonons'_scattering": {"method": "The linearised Boltzmann equation was solved at 295 K, at each functional's own 0 K lattice and without spin–orbit coupling, with harmonic phonons and their couplings from density-functional perturbation theory. It leaves out thermal expansion, anharmonicity, defects and all other scattering. The mean free path is ρλ over the resistivity, averaged over three axes.", "by_method": {"r²SCAN": {"Hall_coefficient_1e-10_m3_C": -2.89, "resistivity_uohm_cm": 7.09, "mean_free_path_nm": 24.1, "Hall_mobility_cm2_V_s": 41.0, "cell_lengths_A": [3.504, 3.504, 3.504]}, "PBEsol": {"Hall_coefficient_1e-10_m3_C": -3.04, "resistivity_uohm_cm": 7.59, "mean_free_path_nm": 21.5, "Hall_mobility_cm2_V_s": 40.0, "cell_lengths_A": [3.467, 3.467, 3.467]}, "RPBE": {"Hall_coefficient_1e-10_m3_C": -3.56, "resistivity_uohm_cm": 7.85, "mean_free_path_nm": 21.9, "Hall_mobility_cm2_V_s": 45.0, "cell_lengths_A": [3.593, 3.593, 3.593]}}, "the_resistivity's_lab_check": "This method missed its lab check. At room temperature the main method differed from the measured phonon-limited resistivities of 10 compounds by a factor of 1.6 on average (7 too low). Studies of one compound can differ by 70%. It differed from 16 less certain values, most of which include defects' resistance, by a factor of 1.9 on average (15 too low)."}, "Hall_coefficient_at_295_K_for_assumed_scattering_1e-10_m3_C": {"r²SCAN": {"equal_mean_free_paths": -1.1, "equal_relaxation_times": -4.03}, "PBEsol": {"equal_mean_free_paths": -1.15, "equal_relaxation_times": -4.22}, "LAK": {"equal_mean_free_paths": -1.14, "equal_relaxation_times": -3.83}, "HSE06": {"equal_mean_free_paths": -1.31, "equal_relaxation_times": -3.38}, "r²SCAN with spin–orbit coupling": {"equal_mean_free_paths": -1.08, "equal_relaxation_times": -4.01}}, "its_mean_for_equal_paths": {"sign": "All 5 methods with a value have it negative, though they share that assumption.", "range_across_methods_1e-10_m3_C": 0.23, "as_percent_of_their_mean_size": 20.0}, "from_that_mean": {"r²SCAN": {"sign": "as of electrons", "Hall_density_1e22_per_cm3": 5.67, "Hall_density_per_atom": 1.22, "Hall_mobility_for_each_nm_of_path_cm2_V_s": 0.643}, "PBEsol": {"sign": "as of electrons", "Hall_density_1e22_per_cm3": 5.44, "Hall_density_per_atom": 1.17, "Hall_mobility_for_each_nm_of_path_cm2_V_s": 0.693}, "LAK": {"sign": "as of electrons", "Hall_density_1e22_per_cm3": 5.48, "Hall_density_per_atom": 1.18, "Hall_mobility_for_each_nm_of_path_cm2_V_s": 0.696}, "HSE06": {"sign": "as of electrons", "Hall_density_1e22_per_cm3": 4.77, "Hall_density_per_atom": 1.02, "Hall_mobility_for_each_nm_of_path_cm2_V_s": 0.842}, "r²SCAN with spin–orbit coupling": {"sign": "as of electrons", "Hall_density_1e22_per_cm3": 5.76, "Hall_density_per_atom": 1.24, "Hall_mobility_for_each_nm_of_path_cm2_V_s": 0.634}}, "by_band_in_r²SCAN_for_equal_paths": {"about": "The bands near the Fermi level, upwards in energy, but for those with next to no part. Two that a screw axis sticks together on a face of the zone count as one.", "bands": [{"percent_of_the_conductivity": 44.3, "part_of_the_mean_Hall_coefficient_1e-10_m3_C": 3.23}, {"percent_of_the_conductivity": 55.7, "part_of_the_mean_Hall_coefficient_1e-10_m3_C": -4.33}]}, "magnetoresistance": {"about": "The rise of the resistivity in a field, in % and to no finer than 0.001, for equal paths. It depends only on the field times the path. A mean is over fields and currents along x, y and z. These values have no lab check.", "transverse_mean": {"r²SCAN": {"100 T nm": 1.1, "1000 T nm": 40.0}, "PBEsol": {"100 T nm": 1.1, "1000 T nm": 39.0}, "LAK": {"100 T nm": 1.1, "1000 T nm": 38.0}, "HSE06": {"100 T nm": 0.94, "1000 T nm": 35.0}, "r²SCAN with spin–orbit coupling": {"100 T nm": 1.1, "1000 T nm": 40.0}}, "longitudinal_mean": {"r²SCAN": {"100 T nm": 0.049, "1000 T nm": 0.6}, "PBEsol": {"100 T nm": 0.048, "1000 T nm": 0.59}, "LAK": {"100 T nm": 0.048, "1000 T nm": 0.59}, "HSE06": {"100 T nm": 0.045, "1000 T nm": 0.61}, "r²SCAN with spin–orbit coupling": {"100 T nm": 0.049, "1000 T nm": 0.6}}}, "Fermi_surface": {"r²SCAN": {"rho_lambda_1e-16_ohm_m2": 17.1, "mean_speed_1e5_m_s": 8.09, "ballistic_conductance_1e15_S_m2": {"(001)": 0.394, "(110)": 0.442, "(111)": 0.451}}, "PBEsol": {"rho_lambda_1e-16_ohm_m2": 16.6, "mean_speed_1e5_m_s": 7.52, "ballistic_conductance_1e15_S_m2": {"(001)": 0.406, "(110)": 0.456, "(111)": 0.465}}, "LAK": {"rho_lambda_1e-16_ohm_m2": 16.4, "mean_speed_1e5_m_s": 8.16, "ballistic_conductance_1e15_S_m2": {"(001)": 0.411, "(110)": 0.462, "(111)": 0.47}}, "HSE06": {"rho_lambda_1e-16_ohm_m2": 15.6, "mean_speed_1e5_m_s": 9.57, "ballistic_conductance_1e15_S_m2": {"(001)": 0.441, "(110)": 0.485, "(111)": 0.494}}, "r²SCAN with spin–orbit coupling": {"rho_lambda_1e-16_ohm_m2": 17.1, "mean_speed_1e5_m_s": 8.02, "ballistic_conductance_1e15_S_m2": {"(001)": 0.393, "(110)": 0.442, "(111)": 0.451}}}, "at_0_K": {"Hall_coefficient_1e-10_m3_C": {"r²SCAN": {"equal_mean_free_paths": -1.1, "equal_relaxation_times": -4.01}}, "largest_change_of_a_component_with_finer_meshes_and_sheets_in_r²SCAN": {"equal_mean_free_paths": {"1e-10_m3_C": 0.001, "percent_of_the_largest_component": 0.1}, "equal_relaxation_times": {"1e-10_m3_C": 0.006, "percent_of_the_largest_component": 0.2}}}, "copper_calculated_likewise": {"Hall_coefficient_at_295_K_1e-10_m3_C": {"with_the_phonons'_scattering": {"r²SCAN": -0.399, "PBEsol": -0.389, "RPBE": -0.477}, "equal_mean_free_paths": {"r²SCAN": -0.357, "PBEsol": -0.358, "LAK": -0.35, "HSE06": -0.375}, "equal_relaxation_times": {"r²SCAN": -0.452, "PBEsol": -0.453, "LAK": -0.444, "HSE06": -0.472}}, "transverse_magnetoresistance_at_100_T_nm_percent": {"r²SCAN": 0.027, "PBEsol": 0.027, "LAK": 0.027, "HSE06": 0.028}}, "structure_in_r²SCAN": {"conventional_cell": {"lengths_A": [3.5036, 3.5036, 3.5036], "angles_deg": [90.0, 90.0, 90.0]}, "primitive_vectors_A": [[3.5036, 0.0, 0.0], [0.0, 3.5036, 0.0], [0.0, 0.0, 3.5036]], "fractional_sites": [["Ca", 0.0, 0.0, 0.0], ["Pd", 0.5, 0.5, 0.5]]}, "notes_on_the_results": {"doubts": ["In r²SCAN its bands' parts of the mean Hall coefficient for equal paths nearly cancel, so unequal scattering could change even its sign."]}, "run_times": ["r²SCAN relaxation of the crystal, with a search for lower electronic states, in our DFT code (2 atoms): 21 s on 32 vCPUs (Intel Xeon).", "r²SCAN Fermi sheets at 295 K, with their orbits in a magnetic field, in our DFT code (2 atoms): 59 s on 16 vCPUs (Intel Xeon).", "r²SCAN Fermi sheets at 0 K, with their orbits in a magnetic field, in our DFT code, 2 runs (2 atoms): 11 to 22 s each on 16 vCPUs (Intel Xeon).", "PBEsol Fermi sheets at 295 K, with their orbits in a magnetic field, in our DFT code (2 atoms): 21 s on 16 vCPUs (AMD EPYC).", "LAK Fermi sheets at 295 K, with their orbits in a magnetic field, in our DFT code (2 atoms): 25 s on 16 vCPUs (AMD EPYC).", "HSE06 Fermi sheets at 295 K, with their orbits in a magnetic field, in our DFT code (2 atoms): 22 s on 16 vCPUs (AMD EPYC 9R45).", "r²SCAN with spin–orbit coupling Fermi sheets at 295 K, with their orbits in a magnetic field, in our DFT code (2 atoms): 70 s on 16 vCPUs (Intel Xeon).", "r²SCAN phonons and their Hall coefficient, in our DFT code (2 atoms): 244 s on 32 vCPUs (AMD EPYC).", "PBEsol relaxation of the crystal, with a search for lower electronic states, in our DFT code (2 atoms): 11 s on 32 vCPUs (AMD EPYC).", "PBEsol phonons and their Hall coefficient, in our DFT code (2 atoms): 153 s on 32 vCPUs (Intel Xeon).", "RPBE relaxation of the crystal, with a search for lower electronic states, in our DFT code (2 atoms): 11 s on 32 vCPUs (AMD EPYC).", "RPBE phonons and their Hall coefficient, in our DFT code (2 atoms): 108 s on 32 vCPUs (Intel Xeon)."]}